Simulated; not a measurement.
{"subject": "Segregation of P to the coincidence interface of Ir(111) with Ta-terminated WC-type TaN(0001)", "series": ["Guests at the coincidence interface of Ir(111) with Ta-terminated WC-type TaN(0001), in which the guest changes", "P at the interfaces of Ir (fcc), in which the other material or the faces that meet changes"], "method": "Plane-wave PAW r²SCAN, at a cutoff of 570 eV, with no spin–orbit coupling, zero-point energy or entropy. The periodic cell has 187 sites and one guest for every 1.02 nm² of the interface, 10.9 Å from its images. Its size is fixed, and its second interface, whose atoms are held, is 13.4 Å away across the Ir. The learned potential PET-MAD proposed forms at the interface from 72 starts. r²SCAN relaxed 8 of those forms, mostly the likeliest to be lowest. The perfect crystal, in a cell of 108 sites, was searched likewise. The starts had the guest both on sites and in holes, and an atom that it replaces goes to the perfect crystal. A guest beside a vacancy wasn't tried, and a large one may lie lower there. Nor was it tried on the sites of the TaN or inside that, where it may lie lower. Relaxations ran to 0.015 eV/Å, looser than the program's default, on 4 k-points with a Gaussian smearing of 0.25 eV. Each energy is a single point on 25 k-points, at a smearing of 0.15 eV, with a search for lower electronic states, extrapolated to no smearing. In those the program solves a few k-points and interpolates to the rest, which isn't its default, and the search's trials take a coarser mesh. The other cells' meshes are about as dense. The other methods are such single points on r²SCAN's lowest structures, scaled to their own volume of Ir: PBEsol (480 eV, lengths × 0.9959) and RPBE (480 eV, lengths × 1.011). Neighbours are an element's atoms up to 1.25 times as far as its nearest. A segregation energy is a form's energy less that of the guest's lowest form in the perfect crystal, so a negative one means that the interface binds it. Whether the guest would dissolve or precipitate isn't tested.", "known_errors": "In our tests on 6 cases at interfaces, twice the area moved the lowest segregation energy by 0.04 eV on average (8% of the mean size, and at most 0.11 eV), and the change in the work of separation by 0.07 eV on average (8% of the mean size, and at most 0.18 eV). Harder searches on other potentials found a form over 0.05 eV lower, in the bulk or at the interface, in none of 20 random cases, and on the faces in 4 of 20. None of those tests had a compound wire or SiO2. ", "lab_check": "Too few measurements could be compared to pass or fail our segregation energies at interfaces. Against the only one, a loosely measured enthalpy at Al's interface with Al₂O₃, r²SCAN bound the guest too weakly, by 57% of the measured size.", "clean_interface": {"method": "r²SCAN", "surface_cells_of_wire_and_partner": [16, 13], "angle_between_their_shortest_lattice_vectors_deg": 13.9, "wire_strain_percent": 0, "partner_principal_strains_percent": [2.7, 2.7], "wire_thickness_A": 13.4, "partner_thickness_A": 10.9, "wire_atoms_in_a_full_layer": 16, "wire_atoms_added_at_the_interface": 0, "wires_outer_layers": [{"atoms": 16, "spacing_from_the_partners_first_layer_A": 2.27}], "pairs_across_the_interface": {"Ir-N": {"shortest_A": 3.61}, "Ir-Ta": {"shortest_A": 2.5, "within_3.73_A": {"pairs_per_nm2": 52.7, "mean_A": 3.01}}}, "work_of_separation_J_m2": 6.1, "work_of_parting_one_layer_within_the_wire_J_m2": 3.76, "found_by": "learned potentials' searches over translations and the number of the wire's atoms, with the lowest forms relaxed in r²SCAN. The orientation and termination were chosen, and the interface was kept sharp."}, "in_the_perfect_crystal": [{"form": "in place of Ir", "r²SCAN": {"site_without_the_guest": {"neighbours": "12 Ir at a mean 2.72 Å", "Voronoi_volume_A3": 14.2}, "guest_off_that_site_A": 0.43, "guest_to_neighbours_A": {"Ir": [2.42, 2.43, 2.44, 2.45, 2.72, 2.74, 2.75, 2.76]}, "guest_Voronoi_volume_A3": 14.0, "largest_move_of_the_host_A": 0.03, "guest_Bader_charge_e": 0.17}}, {"form": "interstitial", "r²SCAN": {"nearest_site_of_the_clean_cell_A": 1.92, "guest_to_neighbours_A": {"Ir": [2.18, 2.18, 2.18, 2.18, 2.18, 2.18]}, "guest_Voronoi_volume_A3": 10.3, "largest_move_of_the_host_A": 0.26, "guest_Bader_charge_e": 0.82, "above_the_lowest_eV": 1.87}}], "at_the_interface": [{"form": "in place of Ir, 1.3 Å from the plane", "such_places_per_nm2": 2.93, "r²SCAN": {"site_without_the_guest": {"neighbours": "1 Ta at a mean 2.50 Å and 9 Ir at a mean 2.70 Å", "Voronoi_volume_A3": 14.7}, "guest_off_that_site_A": 0.37, "guest_to_neighbours_A": {"Ir": [2.41, 2.42, 2.44, 2.45, 2.47, 2.53, 2.84], "Ta": [2.6]}, "guest_Voronoi_volume_A3": 13.3, "largest_move_of_the_host_A": 0.43, "guest_Bader_charge_e": -0.07, "segregation_energy_eV": -1.22}}, {"form": "in place of Ir, 1.2 Å from the plane (the roomiest site)", "such_places_per_nm2": 2.93, "r²SCAN": {"site_without_the_guest": {"neighbours": "2 Ta at a mean 2.80 Å and 9 Ir at a mean 2.74 Å", "Voronoi_volume_A3": 15.0}, "guest_off_that_site_A": 0.5, "guest_to_neighbours_A": {"Ir": [2.34, 2.37, 2.38, 2.49, 2.62], "Ta": [2.54, 2.83, 3.15]}, "guest_Voronoi_volume_A3": 13.7, "largest_move_of_the_host_A": 0.81, "guest_Bader_charge_e": -0.14, "segregation_energy_eV": -1.05}}, {"form": "in place of Ir, 1.1 Å from the plane", "such_places_per_nm2": 2.93, "r²SCAN": {"site_without_the_guest": {"neighbours": "9 Ir at a mean 2.75 Å and 3 Ta at a mean 2.85 Å", "Voronoi_volume_A3": 14.9}, "guest_off_that_site_A": 0.52, "guest_to_neighbours_A": {"Ir": [2.32, 2.36, 2.38, 2.42, 2.44, 2.71, 2.9], "Ta": [2.94, 3.15, 3.61]}, "guest_Voronoi_volume_A3": 13.7, "largest_move_of_the_host_A": 0.51, "guest_Bader_charge_e": 0.09, "segregation_energy_eV": -0.7}}, {"form": "in place of Ir, 1.1 Å from the plane", "such_places_per_nm2": 2.93, "r²SCAN": {"site_without_the_guest": {"neighbours": "3 Ta at a mean 2.85 Å and 9 Ir at a mean 2.75 Å", "Voronoi_volume_A3": 14.9}, "guest_to_neighbours_A": {"Ir": [2.43, 2.46, 2.47, 2.54, 2.61, 2.7, 2.95], "Ta": [2.58, 2.78]}, "guest_Voronoi_volume_A3": 13.8, "largest_move_of_the_host_A": 0.49, "guest_Bader_charge_e": -0.18, "segregation_energy_eV": -0.53}}, {"form": "in place of Ir, 1.1 Å from the plane", "such_places_per_nm2": 2.93, "r²SCAN": {"site_without_the_guest": {"neighbours": "3 Ta at a mean 2.88 Å and 9 Ir at a mean 2.74 Å", "Voronoi_volume_A3": 15.0}, "guest_off_that_site_A": 0.35, "guest_to_neighbours_A": {"Ir": [2.38, 2.4, 2.42, 2.45, 2.56, 2.74, 2.95], "Ta": [2.72, 3.12, 3.31]}, "guest_Voronoi_volume_A3": 14.1, "largest_move_of_the_host_A": 0.39, "guest_Bader_charge_e": -0.07, "segregation_energy_eV": -0.53}}, {"form": "in place of Ir, 3.4 Å from the plane", "such_places_per_nm2": 2.93, "r²SCAN": {"site_without_the_guest": {"neighbours": "12 Ir at a mean 2.73 Å", "Voronoi_volume_A3": 14.4}, "guest_off_that_site_A": 0.35, "guest_to_neighbours_A": {"Ir": [2.42, 2.45, 2.45, 2.65, 2.68, 2.72, 2.73, 2.83, 2.86, 2.92]}, "guest_Voronoi_volume_A3": 14.4, "largest_move_of_the_host_A": 0.12, "guest_Bader_charge_e": 0.1, "segregation_energy_eV": -0.5}}, {"form": "in place of Ir, 3.5 Å from the plane (the tightest site)", "such_places_per_nm2": 2.93, "r²SCAN": {"site_without_the_guest": {"neighbours": "12 Ir at a mean 2.71 Å", "Voronoi_volume_A3": 14.1}, "guest_off_that_site_A": 0.55, "guest_to_neighbours_A": {"Ir": [2.4, 2.44, 2.44, 2.45, 2.46, 2.68, 2.75, 2.9]}, "guest_Voronoi_volume_A3": 14.0, "largest_move_of_the_host_A": 0.17, "guest_Bader_charge_e": 0.11, "segregation_energy_eV": -0.4}}], "lowest_form": {"segregation_energy_eV": {"r²SCAN": -1.22, "PBEsol": -1.15, "RPBE": -1.09}, "agreement": "The methods agree on the sign. In r²SCAN, PBEsol and RPBE the interface binds the guest. They span 0.13 eV, or 11% of the largest."}, "cohesion": {"method": "The cell is parted between its two materials by 13 Å of vacuum, with a dipole correction, and relaxed. The change in the work of separation is the guest's energy on the faces less that in its lowest form at the interface (Rice and Wang's measure), so a positive one strengthens it and a negative one embrittles it. This is ideal brittle parting, with no plasticity, and it matters only as far as the guest gathers there. r²SCAN relaxed 4 of the potential's forms on the faces. The two materials stay joined at the cell's second interface.", "lab_check": "This sort missed its lab check, of the sign of a guest's effect on adhesion. With the guest in the lowest form that counted on either face, r²SCAN (in some cases r²SCAN+rVV10) had the right sign in 12 of 13 cases where it lowers a measured adhesion, and in 6 of 11 where it raises one (3 of 11 before we found values on oxides' faces unsound, and stopped counting them). With the guest kept on the wire's face those were 9 of 13 and 9 of 11. Most of the measurements are loose, and a bare face can be far more reactive than a real one.", "doubts": ["Some of these results are doubtful; see the notes after them."], "with_the_guest_on_the_face_of_the_wire": {"form": "added, 1.7 Å beyond the outermost plane of the face of Ir", "r²SCAN": {"guest_to_neighbours_A": {"Ir": [2.29, 2.29, 2.29]}, "largest_move_of_the_host_A": 0.12, "guest_Bader_charge_e": 0.22, "change_in_work_function_eV": -0.06, "segregation_energy_eV": -3.56}, "change_in_work_of_separation_eV_per_guest": {"r²SCAN": -2.34, "PBEsol": -2.16, "RPBE": -2.21}}, "with_the_guest_on_the_face_of_the_other_material": {"form": "added, 1.8 Å beyond the outermost plane of the face of TaN", "r²SCAN": {"guest_to_neighbours_A": {"Ta": [2.49, 2.49, 2.5], "N": [3.2]}, "largest_move_of_the_host_A": 0.05, "guest_Bader_charge_e": -1.09, "change_in_work_function_eV": 0.17}}, "notes_on_the_results": {"doubts": ["In r²SCAN, on the faces, the cell without the guest is magnetic, which may be an artefact.", "The clean Ir parts more easily within itself, so this isn't where the joint would break, and its own atoms may also gain by staying on the other face."]}}, "structure": {"about": "The lowest form at the interface, relaxed in r²SCAN, in Å, from the guest outwards. The interface is normal to z.", "cell": [[10.875, 0.0, 0.0], [-5.437, 9.418, 0.0], [-5.437, 3.139, 24.319]], "atoms": "P 0.00 0.00 0.00; Ir -0.03 -1.56 -1.84; Ir -1.33 0.87 -1.83; Ir 1.41 0.74 -1.85; Ir 1.03 -2.15 0.58; Ir -2.40 0.20 0.56; Ir 1.32 2.11 0.43; Ta 0.32 -0.03 2.58; Ir 2.81 -0.10 0.42; Ir -1.33 2.68 0.41; Ir -1.61 -2.52 0.60; Ir -2.71 -1.51 -1.77; Ir 2.74 -1.59 -1.82; Ir 0.07 3.18 -1.81; Ta -2.61 -0.89 2.79; Ta -1.93 2.03 2.76; Ta -0.41 -2.97 2.79; Ta 1.12 2.97 2.75; Ta 3.22 0.79 2.75; Ta 2.46 -2.26 2.72; Ir -1.37 -0.73 -4.02; Ir 1.35 -0.78 -4.03; Ir 0.01 1.61 -4.04; N -1.36 0.39 4.18; Ir 1.34 -3.87 -1.76; Ir -4.03 0.82 -1.75; Ir 2.74 3.10 -1.77; Ir -1.37 -3.92 -1.74; Ir 4.11 0.78 -1.78; Ir -2.71 3.22 -1.78; N 1.55 1.18 4.15; N 0.77 -1.73 4.18; Ir -4.10 -2.21 0.47; Ir -3.95 2.50 0.58; Ir 0.18 4.76 0.47; Ir 4.15 -2.35 0.51; Ir -0.02 -3.13 -4.01; Ir -2.73 1.63 -4.01; Ir 2.73 1.60 -4.03; Ir 2.64 -4.45 0.55; Ir 2.73 4.47 0.57; N -0.57 3.31 4.19; N -2.16 -2.50 4.24; Ir -5.38 0.04 0.50; Ta 0.33 -0.05 5.57; N 3.66 -1.00 4.18; Ta -3.42 -3.63 2.73; Ta -4.81 1.38 2.76; Ir -2.70 -3.10 -3.98; Ta -1.03 4.95 2.72; Ir -4.07 -0.73 -3.99; Ir 2.70 -3.13 -4.00; Ir 4.07 -0.76 -4.00; Ir -1.36 3.96 -4.00; Ir 1.38 3.96 -4.00; Ir 4.12 -3.90 -1.77; Ir 5.46 -1.54 -1.80; N -4.29 -0.31 4.21; N -3.48 2.58 4.25; Ta 5.34 -1.52 2.74; Ir 0.00 0.04 -6.24; Ta -2.60 -0.80 5.63; Ta -1.77 2.10 5.62; N 2.41 4.07 4.23; Ta -0.50 -2.96 5.63; Ta 1.14 2.84 5.61; Ta -3.91 4.23 2.79; N 2.81 -3.93 4.21; Ta 2.42 -2.22 5.60; Ir -5.41 3.16 -1.74; Ta 3.25 0.67 5.61; Ir 1.34 -2.32 -6.23; Ir 2.70 0.05 -6.22; Ir -1.37 -2.32 -6.23; Ir -2.72 0.03 -6.22; Ir 1.34 2.41 -6.23; Ir -1.38 2.39 -6.23; Ir -5.44 1.62 -3.98; Ir -4.09 3.96 -3.97; Ir -6.70 2.28 0.56; N -1.33 0.41 7.05; Ir -5.48 4.76 0.64; N 0.76 -1.74 7.04; N 1.58 1.15 7.04; Ir 5.44 -3.11 -4.00; Ta -4.70 1.38 5.63; Ta -3.44 -3.69 5.61; Ta -0.94 5.01 5.61; Ir 4.05 -2.32 -6.19; N -2.17 -2.48 7.05; N 5.74 -3.21 4.17; Ir -0.03 -4.67 -6.23; N -0.51 3.31 7.05; Ir 4.07 2.41 -6.22; Ir -4.09 2.39 -6.22; Ta 5.34 -1.51 5.61; N -6.38 1.90 4.24; N 3.68 -1.02 7.04; Ir 6.83 -3.87 -1.80; Ta -3.86 4.28 5.63; Ta -6.81 3.64 2.79; Ir 5.43 0.05 -6.19; Ir 2.68 -4.68 -6.22; N -4.26 -0.31 7.05; N -3.43 2.58 7.06; N -5.53 4.77 4.26; Ta 0.36 -0.06 8.48; Ir -0.01 -1.51 -8.45; Ir 1.34 0.86 -8.45; Ir -1.37 0.81 -8.45; Ir -6.79 3.95 -3.97; Ta -2.57 -0.80 8.49; Ta -1.75 2.09 8.49; Ir 2.70 -1.48 -8.42; Ir -2.72 -1.57 -8.41; Ta -0.48 -2.96 8.47; Ir -0.06 3.17 -8.45; Ta 1.17 2.84 8.49; Ta 2.44 -2.23 8.48; Ta 3.27 0.67 8.48; N -2.59 5.49 7.04; Ir 4.07 0.88 -8.41; Ir -4.07 0.79 -8.42; Ir 1.31 -3.87 -8.46; Ir 2.66 3.20 -8.44; Ir -1.41 -3.90 -8.45; Ir -2.75 3.15 -8.44; Ir 5.40 -4.68 -6.21; Ir 6.79 -2.32 -6.19; Ta -6.79 3.57 5.63; N 5.76 -3.21 7.04; N -6.36 1.86 7.05; Ta -4.67 1.37 8.49; Ta -0.92 5.00 8.48; N -1.28 0.38 9.91; Ir 5.40 -1.53 -8.35; N 0.81 -1.78 9.88; Ir 3.99 -3.90 -8.41; N 1.62 1.18 9.91; N -5.52 4.77 7.05; Ta -5.51 -1.52 8.48; Ta -3.84 4.27 8.47; N -2.12 -2.50 9.87; N -0.52 3.30 9.91; Ir -5.45 3.18 -8.45; N 3.71 -1.02 9.91; N -3.43 2.56 9.88; N -4.23 -0.33 9.91; Ir -1.33 -0.84 -10.74; Ir 1.44 -0.63 -10.77; Ir -0.06 1.62 -10.82; Ir -0.07 -3.14 -10.74; Ir -2.75 1.44 -10.77; Ir 2.70 1.74 -10.74; Ir 8.14 -4.66 -6.21; Ir 4.11 -0.67 -10.55; Ta 0.50 -0.12 11.36; Ir 2.60 -2.99 -10.69; Ta -6.77 3.56 8.47; Ir 6.71 -3.90 -8.41; N -2.60 5.47 9.87; Ta -2.48 -0.87 11.36; Ta -1.84 2.00 11.36; Ta -0.39 -3.00 11.33; N -8.46 4.04 7.05; Ta 1.17 2.97 11.36; Ta 2.50 -2.30 11.36; N -6.33 1.89 9.87; N 5.78 -3.21 9.91; Ir 1.27 -5.41 -10.74; Ir 5.49 1.62 -10.69; Ir 5.27 -3.05 -10.55; N -5.50 4.76 9.85; Ta -4.73 1.37 11.36; Ta -1.00 4.96 11.36; Ir 6.75 -0.85 -10.55; Ir 3.89 -5.47 -10.74; Ta -5.50 -1.52 11.34; Ta -3.89 4.22 11.33; Ta -8.86 5.73 8.48; N -8.43 4.07 9.88; Ta -7.57 0.77 11.36; Ta -6.77 3.63 11.33; Ir 6.57 -5.38 -10.77; Ir 8.04 -3.19 -10.69; Ir 9.50 -5.43 -10.74; Ta -8.82 5.79 11.36"}, "run_times": ["relaxations with the learned potential PET-MAD, which propose the guest's sites, 3 runs (108 to 187 atoms): 138 to 482 s each on 16 vCPUs (AMD EPYC).", "r²SCAN relaxation, 3 runs (108 to 109 atoms): 135 to 470 s each on 8 vCPUs (AMD EPYC).", "r²SCAN single point, with a search for lower electronic states, in the DFT code (108 atoms): 302 s on 16 vCPUs (AMD EPYC).", "r²SCAN single point, with a search for lower electronic states, in the DFT code, 3 runs (108 to 187 atoms): 38 to 296 s each on one H200.", "PBEsol stresses of the perfect crystal, for its lattice, in the DFT code (1 atoms): 5 s on 16 vCPUs (AMD EPYC).", "PBEsol single point, with a search for lower electronic states, in the DFT code, 4 runs (108 to 187 atoms): 21 to 55 s each on one H200.", "RPBE stresses of the perfect crystal, for its lattice, in the DFT code (1 atoms): 5 s on 16 vCPUs (AMD EPYC).", "RPBE single point, with a search for lower electronic states, in the DFT code, 4 runs (108 to 187 atoms): 22 to 76 s each on one H200.", "r²SCAN relaxation, 14 runs (187 to 188 atoms): 408 to 1,906 s each on 16 vCPUs (AMD EPYC, AMD EPYC 9755, Intel Xeon, Intel Xeon 6975P-C, Intel Xeon Platinum 8488C).", "r²SCAN single point, with a search for lower electronic states, in the DFT code, 8 runs (187 atoms): 1,221 to 3,017 s each on 32 vCPUs (AMD EPYC, Intel Xeon).", "PBEsol single point, with a search for lower electronic states, in the DFT code, 4 runs (187 to 188 atoms): 52 to 79 s each on one H100.", "RPBE single point, with a search for lower electronic states, in the DFT code, 4 runs (187 to 188 atoms): 56 to 120 s each on one H100.", "r²SCAN relaxation (187 atoms): 54 s on one H200.", "r²SCAN relaxation, 5 runs (187 to 188 atoms): 62 to 216 s each on one H100.", "r²SCAN single point, with a search for lower electronic states, in the DFT code, 3 runs (187 to 188 atoms): 137 to 366 s each on one H100."]}